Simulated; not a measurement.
{"layers_of": "O", "formula": "O", "series": "Only the coverage changes.", "face": "tetragonal MoSi₂(110)", "about": "Part of a network of reactions for the thermal atomic layer deposition of MoSi2 on itself. The slab was cut from the crystal at rev-vdW-DF2's lattice (a = 3.215, c = 7.867 Å), and is 6.8 Å thick, with its lowest 50% of atoms held and Mo and Si outermost. In rev-vdW-DF2 its surface energy is 8% above that of the lowest face that was tried, (112), at chemical potentials midway between those of the film's equilibria with its two neighbouring solids. In rev-vdW-DF2's tests of this slab with Cl, CO and an adatom, a finer k-mesh than the energies' moved an energy of adsorption by up to 0.005 eV (0.2%), a wider cell (where the site was the same) by 0.007 eV (0.3%), and more held layers by 0.04 eV (2.1%), where the percentages are of those energies' mean size. The film is taken to be this form of the crystal, though it may grow in another, or be amorphous.", "method": "Plane-wave PAW DFT in our DFT code. rev-vdW-DF2 made the structures and vibrations, from starts that learned potentials proposed, and r²SCAN+rVV10, optB88-vdW and RPBE are single points on those structures. optB88-vdW is close kin to rev-vdW-DF2, so their agreement shows little. RPBE has no dispersion, so it binds large fragments too weakly, to the slab and to each other. A star marks what is adsorbed. Energies are electronic, with no zero-point energy unless they say so. PET-MAD ran with D3 dispersion. The slab is Mo28Si56, with its lowest 42 atoms held, in a cell of 1.25 nm² by 22.5 Å, with a dipole correction. Its k-mesh is 2×2 shifted for structures and 3×3 for energies, which are extrapolated from a Gaussian smearing of 0.2 eV. Each energy had a search for lower electronic states. rev-vdW-DF2's also tested for a magnet, and the other methods have spin only where it found one. Each layer is the lowest that was found with every copy whole and touching the slab, and with no atom of the slab over about 1.8 Å from its site. It has to repeat with the cell, so an order that doesn't fit is missed. Copies may not come within bonding distance, of about 1.25 single bonds, except by metal, Si or B atoms, or as bare P. Nothing here tests a layer against breaking up, or against a compound of the film.", "known_errors": ["Against 9 binding energies of H, O and small molecules on Ru, Rh and Ir, derived from measurements, the mean absolute error was 0.33 eV (29% of the mean size) in rev-vdW-DF2, 0.49 (43%) in r²SCAN+rVV10, 0.33 (29%) in optB88-vdW and 0.29 (25%) in RPBE. In rev-vdW-DF2, all of them were too strong. RPBE's error is mostly that of NH₃ and two alkanes, which it binds too weakly or not at all. In rev-vdW-DF2, 7 differences between them of over 0.2 eV (0.61 on average) were 25% off, and 100% had the right sign. So rev-vdW-DF2 missed our pass mark (0.2 eV and 25%, with differences under 50% off and 85% right in sign). Trends between faces are barely tested. No measured case had a halogen, a precursor or a large ligand, or was on Mo or a compound.", "Against the 7 densest layers seen in vacuum on Ru and Rh, the mean absolute error was 0.10 of a layer (17% of the mean size) in rev-vdW-DF2, 0.14 (23%) in r²SCAN+rVV10, 0.10 (17%) in optB88-vdW and 0.08 (14%) in RPBE. Ours end where one more molecule binds by under 30 kT, partly at assumed temperatures, and Cl's and Br's were 56% and 31% too dense in rev-vdW-DF2, though slow sticking may limit the measured ones. Against 2 measured falls of binding with coverage on Ru, the mean absolute error was 0.18 eV (41% of the mean size) in rev-vdW-DF2, 0.15 (34%) in r²SCAN+rVV10, 0.18 (40%) in optB88-vdW and 0.07 (16%) in RPBE. So rev-vdW-DF2 met our pass mark (20% in the layers, and 0.2 eV and 50% in the falls). No measured case was of a large ligand, or on Mo or a compound.", "For 42 random fragments and faces, a search twice as long from another seed differed by 0.010 eV a copy on average over 216 counts (4% of their mean change with coverage), and 0.24 at worst, where no atom of the slab had moved by over 0.8 Å. Where one had, it was 0.037 eV a copy on average over 69 counts (11% of their mean change with coverage), and 0.23 at worst.", "In 54 random cases with no spin in the narrower cells, VASP's r²SCAN+rVV10 gave the changes in a copy's mean energy with coverage within 0.011 eV of this program's on average (2.4% of their mean size), and 0.05 eV at worst."], "search": "At each count the learned potential PET-MAD began 64 to 112 relaxations, of ordered and random arrangements and of changes to the lowest. Another learned potential also ranked the lowest, with short anneals. DFT relaxed up to 4 of each count, and a lower one may exist.", "reaction": "½ O2(g) → O*", "how_to_read": "A further copy's energy is the mean for those added since the row before. Structures have z from the clean slab's highest atom. Only the last listed copy vibrates, with everything else still, and it needn't be a typical one.", "clean_face_in_rev-vdW-DF2": {"sides_Å": [[12.02, 0.0], [-6.0, 10.42]], "repeats_of_its_smallest_cell": 7, "work_function_eV": 4.45, "highest_atoms_Å": "Si -1.30 7.20 -2.26; Si -4.73 10.17 -2.26; Si 2.13 4.22 -2.26; Si 2.99 8.68 -2.26; Si 5.56 1.24 -2.26; Si 6.42 5.71 -2.26; Si 9.86 2.73 -2.26; Si 0.45 9.17 -2.26; Si 3.02 1.73 -2.26; Si 3.88 6.20 -2.26; Si 10.75 0.25 -2.26; Si 7.31 3.22 -2.26; Si -3.84 7.69 -2.26; Si -0.41 4.71 -2.26; Mo -2.14 9.67 -2.31; Mo 0.43 2.23 -2.31; Mo 1.29 6.70 -2.31; Mo 8.16 0.74 -2.31; Mo 4.72 3.72 -2.31; Mo 5.58 8.19 -2.31; Mo -3.00 5.21 -2.31; Si -0.90 9.43 0.00; Si 1.68 1.99 0.00; Si 2.54 6.45 0.00; Si 9.40 0.50 0.00; Si 5.97 3.48 0.00; Si 6.83 7.94 0.00; Si -1.76 4.97 0.00; Si 0.04 6.94 0.00; Si -3.39 9.92 0.00; Si 3.48 3.96 0.00; Si 4.34 8.43 0.00; Si 6.91 0.99 0.00; Si 7.77 5.45 0.00; Si -0.82 2.48 0.00; Mo -2.57 7.44 -0.11; Mo 0.00 0.00 -0.11; Mo 0.86 4.46 -0.11; Mo 1.72 8.93 -0.11; Mo 4.29 1.49 -0.11; Mo 5.15 5.95 -0.11; Mo 8.59 2.98 -0.11"}, "layers": [{"copies": 1, "per_nm²": 0.8, "each_further_copy_eV": {"rev-vdW-DF2": -3.43, "r²SCAN+rVV10": -3.51, "optB88-vdW": -3.49, "RPBE": -2.96, "range": "0.55 eV, 16% of their mean size (0.08 eV without RPBE)", "signs": "agree"}, "in_rev-vdW-DF2": {"copies_by_their_bonds": {"O to 1 Mo and 2 Si": 1}, "bonds_to_the_slab_Å": {"O–Mo": "2.24", "O–Si": "1.82"}, "mean_bader_charge_e": -1.51, "work_function_eV": 4.52, "largest_move_of_a_slab_atom_Å": 0.09, "the_last_copy's_wavenumbers_cm-1": "220 333 504", "structure_Å": "O 1.38 7.15 1.15"}}, {"copies": 3, "per_nm²": 2.4, "each_further_copy_eV": {"rev-vdW-DF2": -3.32, "r²SCAN+rVV10": -3.39, "optB88-vdW": -3.38, "RPBE": -2.82, "range": "0.57 eV, 18% of their mean size (0.07 eV without RPBE)", "signs": "agree"}, "mean_of_all_copies_eV": {"rev-vdW-DF2": -3.36, "r²SCAN+rVV10": -3.43, "optB88-vdW": -3.42, "RPBE": -2.87}, "in_rev-vdW-DF2": {"copies_by_their_bonds": {"O to 1 Mo and 2 Si": 3}, "bonds_to_the_slab_Å": {"O–Mo": "2.12 to 2.26", "O–Si": "1.78 to 1.84"}, "to_the_nearest_other_copy_Å": "4.57 to 5.38", "mean_bader_charge_e": -1.51, "work_function_eV": 4.68, "largest_move_of_a_slab_atom_Å": 0.22, "the_last_copy's_wavenumbers_cm-1": "251 342 517", "structure_Å": "O 3.29 9.52 1.03; O -2.06 10.09 1.11; O -2.91 5.60 1.14"}}, {"copies": 7, "per_nm²": 5.6, "each_further_copy_eV": {"rev-vdW-DF2": -3.3, "r²SCAN+rVV10": -3.42, "optB88-vdW": -3.37, "RPBE": -2.74, "range": "0.68 eV, 21% of their mean size (0.12 eV without RPBE)", "signs": "agree"}, "mean_of_all_copies_eV": {"rev-vdW-DF2": -3.32, "r²SCAN+rVV10": -3.43, "optB88-vdW": -3.39, "RPBE": -2.79}, "in_rev-vdW-DF2": {"copies_by_their_bonds": {"O to 1 Mo and 2 Si": 7}, "bonds_to_the_slab_Å": {"O–Mo": "2.13 to 2.25", "O–Si": "1.71 to 1.83"}, "to_the_nearest_other_copy_Å": "2.59 to 4.44", "mean_bader_charge_e": -1.54, "work_function_eV": 5.02, "largest_move_of_a_slab_atom_Å": 0.37, "the_last_copy's_wavenumbers_cm-1": "274 342 522", "structure_Å": "O 6.72 6.39 1.04; O -1.83 10.22 1.26; O 1.54 0.67 1.02; O 1.36 7.11 1.16; O 5.48 8.73 1.29; O -3.86 8.57 0.93; O 8.26 1.23 1.13"}}, {"copies": 10, "per_nm²": 8.0, "each_further_copy_eV": {"rev-vdW-DF2": -3.0, "r²SCAN+rVV10": -3.17, "optB88-vdW": -3.07, "RPBE": -2.45, "range": "0.72 eV, 25% of their mean size (0.17 eV without RPBE)", "signs": "agree"}, "mean_of_all_copies_eV": {"rev-vdW-DF2": -3.23, "r²SCAN+rVV10": -3.35, "optB88-vdW": -3.3, "RPBE": -2.69}, "in_rev-vdW-DF2": {"copies_by_their_bonds": {"O to 1 Mo and 2 Si": 10}, "bonds_to_the_slab_Å": {"O–Mo": "2.10 to 2.40", "O–Si": "1.70 to 1.83"}, "to_the_nearest_other_copy_Å": "2.52 to 3.28", "mean_bader_charge_e": -1.53, "work_function_eV": 5.34, "largest_move_of_a_slab_atom_Å": 0.42, "the_last_copy's_wavenumbers_cm-1": "433 467 576", "structure_Å": "O 6.76 6.40 1.16; O -3.85 8.64 0.92; O -1.86 10.33 1.30; O 5.58 8.78 1.24; O 4.78 3.75 1.11; O 1.51 0.73 1.08; O 1.36 7.30 1.21; O -1.06 7.94 1.01; O -2.94 4.83 1.13; O 3.87 6.90 1.08"}}, {"copies": 14, "per_nm²": 11.2, "each_further_copy_eV": {"rev-vdW-DF2": -3.2, "r²SCAN+rVV10": -3.4, "optB88-vdW": -3.29, "RPBE": -2.55, "range": "0.85 eV, 27% of their mean size (0.20 eV without RPBE)", "signs": "agree"}, "mean_of_all_copies_eV": {"rev-vdW-DF2": -3.22, "r²SCAN+rVV10": -3.36, "optB88-vdW": -3.29, "RPBE": -2.65}, "in_rev-vdW-DF2": {"copies_by_their_bonds": {"O to 1 Mo and 2 Si": 14}, "bonds_to_the_slab_Å": {"O–Mo": "2.12 to 2.25", "O–Si": "1.68 to 1.81"}, "to_the_nearest_other_copy_Å": "2.47 to 2.64", "mean_bader_charge_e": -1.55, "work_function_eV": 5.59, "largest_move_of_a_slab_atom_Å": 0.44, "the_last_copy's_wavenumbers_cm-1": "449 506 738", "structure_Å": "O 5.56 8.62 1.25; O 3.20 9.34 1.09; O 4.65 4.40 1.26; O 6.81 6.47 0.89; O 2.98 2.58 0.97; O 0.37 9.78 1.16; O -3.70 8.53 1.16; O 10.73 1.09 1.02; O 8.14 1.30 1.24; O 0.34 2.95 1.26; O 5.75 2.02 1.06; O -2.72 5.64 1.21; O 1.41 0.57 1.25; O 7.23 4.03 0.87"}}, {"copies": 17, "per_nm²": 13.6, "each_further_copy_eV": {"rev-vdW-DF2": -3.01, "r²SCAN+rVV10": -3.19, "optB88-vdW": -3.07, "RPBE": -2.43, "range": "0.76 eV, 26% of their mean size (0.18 eV without RPBE)", "signs": "agree"}, "mean_of_all_copies_eV": {"rev-vdW-DF2": -3.18, "r²SCAN+rVV10": -3.33, "optB88-vdW": -3.25, "RPBE": -2.61}, "in_rev-vdW-DF2": {"copies_by_their_bonds": {"O to 1 Mo and 2 Si": 17}, "bonds_to_the_slab_Å": {"O–Mo": "2.11 to 2.38", "O–Si": "1.67 to 1.81"}, "to_the_nearest_other_copy_Å": "2.46 to 2.65", "mean_bader_charge_e": -1.54, "work_function_eV": 5.93, "largest_move_of_a_slab_atom_Å": 0.41, "the_last_copy's_wavenumbers_cm-1": "438 532 745", "structure_Å": "O 1.44 6.72 1.11; O 5.60 8.65 1.26; O 3.22 9.32 1.13; O 4.68 4.33 1.22; O 6.68 6.39 1.08; O 3.02 2.55 0.85; O 0.52 9.91 1.14; O -3.77 8.43 1.28; O 10.82 1.07 1.05; O -0.98 7.79 1.19; O 8.29 1.32 1.23; O 0.42 2.91 1.24; O 5.84 2.00 0.94; O -2.71 5.56 1.21; O -2.01 10.23 1.27; O 1.53 0.54 1.05; O 7.28 4.01 0.81"}}, {"copies": 21, "per_nm²": 16.8, "each_further_copy_eV": {"rev-vdW-DF2": -2.93, "r²SCAN+rVV10": -3.16, "optB88-vdW": -3.0, "RPBE": -2.22, "range": "0.94 eV, 33% of their mean size (0.23 eV without RPBE)", "signs": "agree"}, "mean_of_all_copies_eV": {"rev-vdW-DF2": -3.13, "r²SCAN+rVV10": -3.3, "optB88-vdW": -3.21, "RPBE": -2.54}, "in_rev-vdW-DF2": {"copies_by_their_bonds": {"O to 1 Mo and 2 Si": 21}, "bonds_to_the_slab_Å": {"O–Mo": "2.14 to 2.17", "O–Si": "1.69 to 1.71"}, "to_the_nearest_other_copy_Å": "2.52", "mean_bader_charge_e": -1.54, "work_function_eV": 6.23, "largest_move_of_a_slab_atom_Å": 0.29, "the_last_copy's_wavenumbers_cm-1": "480 561 719", "structure_Å": "O -1.37 6.43 1.05; O 6.36 4.95 1.06; O -0.63 3.97 1.05; O 7.10 2.48 1.06; O 9.79 1.97 1.06; O 0.32 1.65 1.26; O 4.61 3.14 1.26; O 5.47 7.61 1.26; O 8.05 0.16 1.26; O 1.18 6.12 1.26; O -2.25 9.10 1.26; O -4.80 9.41 1.05; O 0.23 8.44 1.06; O 3.66 5.46 1.05; O 2.07 3.45 1.04; O 5.50 0.48 1.05; O 4.52 9.93 1.05; O 2.92 7.92 1.06; O 2.80 1.00 1.05; O 8.91 4.63 1.26; O 7.95 6.95 1.05"}}], "denser_layers": "With 22 copies PET-MAD's relaxations left no such layer: one of the slab's atoms left its site (21 starts); two copies came within bonding distance (11 starts). DFT didn't try that count. So the last row is where the search ended, and a real layer may saturate before or after it.", "unevenness": "In rev-vdW-DF2 these counts lie above patches of a thinner and a denser layer: 10 (0.34 eV a cell). Either the copies gather into islands, or the cell or the search missed a lower arrangement.", "whether_the_methods_agree_on_further_copies": {"margin_eV": 0.05, "on_each_member's_sign": {"agree": 7, "disagree": 0}, "on_each_pair's_order": {"agree": 15, "disagree": 0, "too_close_to_tell": 6}}, "at_equilibrium": {"about": "Which of these counts, or none, has the lowest free energy under 10 Pa of O2 as an ideal gas. Every copy is given the last one's harmonic vibrations, or the nearest row's where that copy isn't bound as most are, with modes under 50 cm⁻¹ raised to that. The entropy of their arrangement is left out, so it's rough, and it says nothing of how fast the layer forms, or of whether it reacts instead.", "°C": [200, 300, 400], "copies": {"rev-vdW-DF2": ["21 or more", "21 or more", "21 or more"], "r²SCAN+rVV10": ["21 or more", "21 or more", "21 or more"], "optB88-vdW": ["21 or more", "21 or more", "21 or more"], "RPBE": ["21 or more", "21 or more", "21 or more"]}, "the_next_lowest_in_rev-vdW-DF2": ["17, at +8.86 eV a cell", "17, at +8.29 eV a cell", "17, at +7.73 eV a cell"]}, "run_times": ["a search for a fragment's layers with the learned potential PET-MAD (112 atoms): 2,100 s on 16 vCPUs (AMD EPYC).", "anneals by molecular dynamics, and relaxations with a learned potential, and not DFT, 7 runs (85 to 105 atoms): 46 to 91 s each on one shared H100.", "relaxations with a learned potential, and not DFT, 7 runs (85 to 105 atoms): 1 to 2 s each on one shared H100.", "rev-vdW-DF2 relaxation of a slab in our DFT code, 29 runs (84 to 105 atoms): 23 to 361 s each on 16 vCPUs (AMD EPYC, Intel Xeon).", "rev-vdW-DF2 single point on a slab in our DFT code, with a search for lower electronic states, 9 runs (84 to 105 atoms): 35 to 707 s each on 16 vCPUs (AMD EPYC, Intel Xeon).", "r²SCAN+rVV10 single point on a slab in our DFT code, with a search for lower electronic states, 8 runs (84 to 105 atoms): 98 to 412 s each on 16 vCPUs (AMD EPYC, Intel Xeon).", "optB88-vdW single point on a slab in our DFT code, with a search for lower electronic states, 8 runs (84 to 105 atoms): 33 to 96 s each on 16 vCPUs (AMD EPYC, Intel Xeon).", "RPBE single point on a slab in our DFT code, with a search for lower electronic states, 8 runs (84 to 105 atoms): 41 to 109 s each on 16 vCPUs (AMD EPYC, Intel Xeon).", "rev-vdW-DF2 force constants of an adsorbate by finite differences in our DFT code, 7 runs (85 to 105 atoms): 75 to 460 s each on 16 vCPUs (AMD EPYC, Intel Xeon)."]}